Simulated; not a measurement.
{"step": "Si3H8* → SiH3SiH2* + SiH3*", "covered_by": "F*, 8 in the cell, or 5.1 a nm²", "face": "PtSi(011)", "about": "Part of a network of reactions for the thermal atomic layer deposition of PtSi on itself. The slab was cut from the crystal at rev-vdW-DF2's lattice (a = 5.657, b = 3.626, c = 5.967 Å), and is 8.2 Å thick, with its lowest 50% of atoms held and Si outermost. In rev-vdW-DF2 it had the lowest surface energy of 37 endings of 9 low-index faces that aren't polar, each in its smallest cell, at chemical potentials midway between those of the film's equilibria with its two neighbouring solids. In rev-vdW-DF2's tests of this slab with Cl, CO and an adatom, a finer k-mesh than the energies' moved an energy of adsorption by up to 0.02 eV (1.4%), and more held layers by 0.11 eV (9.7%), where the percentages are of those energies' mean size.", "method": "Plane-wave PAW DFT in our DFT code. rev-vdW-DF2 made the structures and vibrations, from starts that learned potentials proposed, and r²SCAN+rVV10, optB88-vdW and RPBE are single points on those structures. optB88-vdW is close kin to rev-vdW-DF2, so their agreement shows little. RPBE has no dispersion, so it binds large fragments too weakly, to the slab and to each other. A star marks what is adsorbed. Energies are electronic, with no zero-point energy unless they say so. PET-MAD ran with D3 dispersion. The slab is Pt48Si48, with its lowest 48 atoms held, in a cell of 1.58 nm² by 27.5 Å, with a dipole correction. Its k-mesh is 2×2 shifted for structures and 2×2 shifted for energies, which are extrapolated from a Gaussian smearing of 0.2 eV. Each energy had a search for lower electronic states. rev-vdW-DF2's also tested for a magnet, and the other methods have spin only where it found one. In a bond or a structure the slab's atoms are marked (s) and the layer's (l), and z is from the slab's highest atom under the layer alone. Atoms count as bonded within 1.22 times the sum of their covalent radii plus 0.1 Å, and hollows of different stacking aren't told apart. Wavenumbers are with the slab held still, so by the reduced mass the stretch of a bond to one of its atoms is too low, by up to about half where that atom is much the lighter. The layer is held still too, so the stretch of a heavy atom's bond to one of its light atoms can be several times too low. The layer's copies are spectators, and whatever the equation names is added to them. Every structure has that same count, which stay whole on the slab but are arranged anew, and its energy is taken against the layer alone, as its own search arranged it, which needn't be the lowest way. What is added can squeeze the spectators into the rest of a small cell, which can cost more than on a wide face at this coverage. Only a metal atom that is added, bare or in a complex, may bond to spectators, and not if one of its ligands is their like. Any other bond to one counts as another species, and so as another step. Whether such a layer would form, or last at a process's temperature, isn't tested here. Each reactant and product is at its lowest found, in a cell of its own with the whole layer. But Si3H8* was sought by landing the free molecule, so a lower form may lie behind a barrier. A path may pass through such a form, and the values still count from the given one.", "the_layer_alone_in_rev-vdW-DF2": {"copies_by_their_bonds": {"F to 1 Si": 8}}, "search": "The learned potential PET-MAD began 36 scans and 80 guesses with the bonds half made, tried tops in 144 further arrangements of the spectators, and refined the lowest. A further search put DFT's top on the clean face among the spectators. DFT tried only the lowest few paths, and a lower one may exist. Moves between sites, of the spectators too, are taken to be faster than the step.", "known_errors": ["Against 15 barriers of small molecules on Ru, Rh, Ir and NiAl, derived from measurements (three are those of functionals that match molecular beams, one of them RPBE), the mean absolute error was 0.41 eV (46% of the mean size) in rev-vdW-DF2, 0.50 (55%) in r²SCAN+rVV10, 0.35 (39%) in optB88-vdW and 0.16 (18%) in RPBE. On average rev-vdW-DF2 put the 7 from the gas 0.56 eV (77%) too low, the 5 splittings on the surface 0.29 eV (31%) too low and the 3 recombinations 0.28 eV (22%) too high. In rev-vdW-DF2, 29 differences between them of over 0.2 eV (0.87 on average) were 58% off, and 86% had the right sign. So rev-vdW-DF2 missed our pass mark (0.2 eV and 25%, with differences under 50% off and 85% right in sign). RPBE met it. Trends between faces are barely tested. No measured case had a halogen, a precursor or a large ligand, or was on Mo or a silicide.", "That check is of clean faces. Among spectators only two values were checked, water's binding among O on Ru and CO's barrier to burning among O on Rh (with 0.44 of a layer, against the measured 0.5), and the mean absolute error was 0.18 eV (20% of the mean size) in rev-vdW-DF2, 0.33 (37%) in r²SCAN+rVV10, 0.18 (21%) in optB88-vdW and 0.27 (30%) in RPBE. These are too few for a pass.", "A lower arrangement may exist. A fragment that is no step's reactant has seldom had such a start.", "Of 161 random states and tops on covered faces, a search twice as long from another seed found one lower by over 0.1 eV for 29 (18%), by 1.12 eV at most, and only a higher one for 25. It found one for 1 of the 2 that had none.", "In 14 random cases with no spin in the narrower cells, VASP's r²SCAN+rVV10 gave the saddles' heights over their two ends within 0.008 eV of this program's on average (1.0% of their mean size), and 0.04 eV at worst."], "outcome": "The top is a saddle that was converged on DFT's forces, with a negative curvature along its mode. DFT relaxations from its two sides gave the structures before and after it. Those could stop at 0.05 eV/Å, so either may be a shelf and no true minimum.", "top_above_the_reactants_eV": {"covered": {"rev-vdW-DF2": 3.45, "r²SCAN+rVV10": 3.78, "optB88-vdW": 3.34, "RPBE": 3.52, "range": "0.44 eV, 12% of their mean size (0.44 eV without RPBE)"}, "clean": {"rev-vdW-DF2": 0.59, "r²SCAN+rVV10": 0.54, "optB88-vdW": 0.68, "RPBE": 0.85}}, "top_above_the_free_molecule_eV": {"covered": {"rev-vdW-DF2": 2.93, "r²SCAN+rVV10": 3.17, "optB88-vdW": 2.68, "RPBE": 4.05, "range": "1.37 eV, 43% of their mean size (0.49 eV without RPBE)", "signs": "agree"}, "clean": {"rev-vdW-DF2": 0.11, "r²SCAN+rVV10": 0.02, "optB88-vdW": 0.09, "RPBE": 1.15}}, "top_above_the_products_eV": {"covered": {"rev-vdW-DF2": 3.8, "r²SCAN+rVV10": 4.21, "optB88-vdW": 3.63, "RPBE": 3.51, "range": "0.70 eV, 18% of their mean size (0.58 eV without RPBE)"}, "clean": {"rev-vdW-DF2": 2.16, "r²SCAN+rVV10": 2.4, "optB88-vdW": 2.2, "RPBE": 2.37}}, "reaction_energy_eV": {"covered": {"rev-vdW-DF2": -0.36, "r²SCAN+rVV10": -0.43, "optB88-vdW": -0.3, "RPBE": 0.01, "range": "0.44 eV, 160% of their mean size (0.13 eV without RPBE)", "signs": "too near zero to tell"}, "clean": {"rev-vdW-DF2": -1.57, "r²SCAN+rVV10": -1.86, "optB88-vdW": -1.52, "RPBE": -1.52}}, "rise_of_the_top_from_the_clean_face_eV": {"rev-vdW-DF2": 2.82, "r²SCAN+rVV10": 3.15, "optB88-vdW": 2.59, "RPBE": 2.9, "range": "0.56 eV, 20% of their mean size (0.56 eV without RPBE)", "signs": "agree"}, "rates": {"about": "By transition-state theory, at kT/h over the highest in free energy of the top and the two sides, with no tunnelling, diffusion or count of equivalent paths. Where two fragments meet, a constant is per site, and is to be multiplied by both coverages. The adsorbate's atoms vibrate harmonically on a rigid slab, with imaginary modes and those under 50 cm⁻¹ raised to that, which understates the entropy of what is loosely bound. They leave out the layer's own vibrations and the entropy of its arrangements.", "°C": [200, 300, 400], "forward": {"rev-vdW-DF2_zero_point_change_to_the_top_eV": -0.05, "rev-vdW-DF2_prefactor_over_the_top_at_300_°C_per_s": "1.3e+13", "log10_rate_constant_per_s": {"rev-vdW-DF2": [-23.2, -16.8, -12.3], "r²SCAN+rVV10": [-26.7, -19.7, -14.8], "optB88-vdW": [-22.0, -15.8, -11.5], "RPBE": [-24.0, -17.5, -12.9], "range": [4.7, 3.9, 3.3], "range_without_RPBE": [4.7, 3.9, 3.3]}}, "backward": {"rev-vdW-DF2_zero_point_change_to_the_top_eV": -0.1, "rev-vdW-DF2_prefactor_over_the_top_at_300_°C_per_s": "9.6e+13", "log10_rate_constant_per_s": {"rev-vdW-DF2": [-25.5, -18.6, -13.7], "r²SCAN+rVV10": [-29.9, -22.1, -16.7], "optB88-vdW": [-23.7, -17.0, -12.4], "RPBE": [-22.4, -16.0, -11.5], "range": [7.5, 6.1, 5.2], "range_without_RPBE": [6.2, 5.1, 4.3]}}, "from_the_gas": {"about": "Of an ideal gas that is trapped at every collision, and then either leaves or takes this step, on 15 sites a nm². It assumes a free way to where the path begins, which may be a ready hole in the layer, so the real chance may be orders of magnitude lower.", "collisions_per_site_and_s_at_10_Pa": [8400.0, 7600.0, 7000.0], "log10_chance_per_collision_if_the_way_in_is_free": {"rev-vdW-DF2": [-35.6, -30.1, -26.1], "r²SCAN+rVV10": [-38.2, -32.2, -27.9], "optB88-vdW": [-33.0, -27.9, -24.3], "RPBE": [-47.6, -39.9, -34.5], "range": [14.6, 12.0, 10.2], "range_without_RPBE": [5.2, 4.3, 3.6]}}}, "in_rev-vdW-DF2": {"apart": {"Si3H8*": "no bond to the slab", "SiH3SiH2*": "Si to 1 Pt", "SiH3*": "Si to 1 Pt"}, "along_the_path": {"before": {"eV_against_the_top_on_the_structures_mesh": -0.82, "parting_Si5–Si8_Å": 2.35, "bonded": "H to 1 Si"}, "top": {"eV_against_the_top_on_the_structures_mesh": 0.0, "parting_Si5–Si8_Å": 2.52, "bonded": "Si to 1 Si (×2)"}, "after": {"eV_against_the_top_on_the_structures_mesh": -2.33, "parting_Si5–Si8_Å": 4.26, "bonded": "Si to 1 Si (×2)"}}, "at_the_top": {"bonds_to_the_slab_Å": {"Si5–Si(s)": [2.74], "Si8–Si(s)": [2.7]}, "own_bonds_Å": {"Si1–H2": 1.49, "Si1–H3": 1.49, "Si1–H4": 1.5, "Si1–Si5": 2.36, "Si5–H6": 1.5, "Si5–H7": 1.52, "Si5–Si8": 2.52, "Si8–H9": 1.51, "Si8–H10": 1.51, "Si8–H11": 1.49}, "bader_charge_e": 0.14, "bader_charges_e": {"Si1": 2.05, "Si5": 1.15, "Si8": 1.86}, "work_function_eV": {"the_layer_alone": 6.17, "with_it": 5.73}, "wavenumbers_cm-1": "286i 35 48 59 70 106 116 139 166 249 342 400 434 460 487 500 579 620 811 832 856 896 911 929 941 2000 2024 2040 2075 2143 2160 2169 2180", "to_the_nearest_spectators_Å": ["H2–F(l) 2.78", "H10–F(l) 2.84", "Si8–F(l) 3.46"], "structure_Å": "Si1 0.00 0.00 3.29; H2 -0.90 -1.02 2.67; H3 0.08 -0.20 4.76; H4 1.36 -0.12 2.69; Si5 -0.86 2.12 2.72; H6 -2.27 2.15 2.19; H7 -1.02 2.90 4.01; Si8 0.84 3.98 2.66; H9 1.49 3.05 3.66; H10 2.07 4.49 1.96; H11 0.19 5.12 3.37; Si(s) -0.64 1.39 0.09; Si(s) 0.42 4.59 0.07; F(l) -3.45 -1.12 1.58; F(l) 3.25 7.05 1.57; F(l) 3.81 2.63 1.54"}}, "notes": ["In RPBE the reactant lies above the free molecule at this structure, so barriers and rates from that state mean little there."], "doubts": ["Some of these results are doubtful; see the notes after them."], "notes_on_the_results": {"doubts": ["On PET-MAD 11 of 56 starts of Si3H8* broke up, so it may split where it reaches the slab, as most of those starts put it in a ready hole in the layer. Its state is only the lowest that stayed whole.", "The top, with the layer, moves an atom of the slab by about 0.77 Å, so it doesn't simply lie on the face as that was cut."]}, "run_times": ["a search for a fragment's layers with the learned potential PET-MAD (120 atoms): 4,439 s on 16 vCPUs (AMD EPYC).", "anneals by molecular dynamics, and relaxations with a learned potential, and not DFT (104 atoms): 102 s on one shared H100.", "relaxations with a learned potential, and not DFT (104 atoms): 1 s on one shared H100.", "rev-vdW-DF2 relaxation of a slab in our DFT code, 3 runs (104 atoms): 101 to 128 s each on 16 vCPUs (AMD EPYC, Intel Xeon).", "rev-vdW-DF2 single point on a slab in our DFT code, with a search for lower electronic states, 4 runs (104 to 115 atoms): 37 to 448 s each on 16 vCPUs (AMD EPYC, Intel Xeon).", "a search for a fragment's poses with the learned potential PET-MAD (107 atoms): 632 s on 16 vCPUs (AMD EPYC).", "a search for a step's saddles with the learned potential PET-MAD, 3 runs (107 to 115 atoms): 2,363 to 6,652 s each on 16 vCPUs (Intel Xeon).", "a search for a fragment's poses among spectators with the learned potential PET-MAD (115 atoms): 651 s on 16 vCPUs (Intel Xeon).", "rev-vdW-DF2 search for a saddle and its ends in our DFT code, with the learned potential PET-MAD choosing the steps (115 atoms): 1,135 s on 16 vCPUs (Intel Xeon).", "r²SCAN+rVV10 single point on a slab in our DFT code, with a search for lower electronic states, 2 runs (104 to 115 atoms): 185 to 235 s each on 16 vCPUs (AMD EPYC, Intel Xeon).", "optB88-vdW single point on a slab in our DFT code, with a search for lower electronic states, 2 runs (104 to 115 atoms): 48 to 168 s each on 16 vCPUs (AMD EPYC, Intel Xeon).", "RPBE single point on a slab in our DFT code, with a search for lower electronic states, 2 runs (104 to 115 atoms): 46 to 48 s each on 16 vCPUs (Intel Xeon).", "rev-vdW-DF2 force constants of an adsorbate by finite differences in our DFT code, 2 runs (115 atoms): 547 to 966 s each on 16 vCPUs (AMD EPYC, Intel Xeon)."]}